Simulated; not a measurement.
{"formula": "NaPmCr2O8", "space_group": "I-4m2", "property": "refractive index and optical absorption", "method": {"name": "r²SCAN by independent particles, moved to HSE06's gap, without excitons, local fields, phonons or spin–orbit coupling", "program": "our DFT code", "known_error": "We have no test with 4f electrons held in the core, and in our tests on 54 other crystals with direct gaps over 1.2 eV, it missed the refractive index measured below the gap by 3% on average."}, "notes": ["The 4f electrons of Pm are held in the core, so every transition from or to them is missing, and the real crystal can absorb light below these onsets.", "The chromate ion also absorbs light below this gap, by an excitation within the ion, so the gap is no edge of absorption. The onsets and the Abbe number are then too high, and the index too low.", "The onsets share the error of HSE06's gap. We have no test on chromates, and in our tests on 35 oxides of other early transition metals with wide gaps, HSE06 lay 1.0 eV above the measured edge of absorption on average.", "The remaining notes are on the crystal's structure and ground state.", "Pm is calculated as trivalent, with its 4f electrons held in the core, so their moment and levels are left out. Its PAW file is pslibrary's, regenerated with an added f projector that was set by agreement with VASP.", "The gap in r²SCAN is usually too narrow, but the 4f levels that are left out, above all Pr's and Tb's, can really lie inside a wide gap, and make the real one narrower still."], "values": {"refractive_index_at_long_wavelengths": 2.07, "electronic_permittivity": 4.27, "refractive_index_at_589_nm": 2.15, "refractive_index_at_589_nm_by_polarisation": {"across c": 2.11, "along c": 2.24}, "birefringence_at_long_wavelengths": 0.121, "birefringence_at_589_nm": 0.131, "abbe_number": 16, "onset_of_direct_absorption_at_1_per_μm_eV": 3.74, "onset_above_band_gap_eV": 0.16, "onset_of_direct_absorption_at_10_per_μm_eV": 4.19, "direct_absorption_at_589_nm_per_μm": 0, "efficiency_of_an_ideal_solar_cell_0.5_μm_thick_by_direct_absorption_percent": 0.4}, "structure": {"cell": {"a": 7.268, "c": 6.291}, "sites": [["Na", "2a", 0, 0, 0], ["Pm", "2c", 0, 0.5, 0.25], ["Cr", "2b", 0, 0, 0.5], ["Cr", "2d", 0, 0.5, 0.75], ["O", "8i", 0.1818, 0, 0.6537], ["O", "8i", 0.3235, 0, 0.0873]], "relaxed_in": "r²SCAN", "starting_structure": "a calculated one from the Alexandria database"}, "ground_state": {"method": "r²SCAN", "program": "our DFT code", "energy_above_hull_meV_per_atom": 0, "magnetic_order_without_4f_moments": "none"}, "notes_on_the_results": {"notes": ["Every transition is moved up by 1.07 eV, which makes the least direct gap 3.58 eV, as in HSE06. That is also its band gap.", "The transition across r²SCAN's least direct gap, at Γ, is forbidden or nearly so: its Kane energy 2|p|²/m is under 0.01 eV. No transition at that point up to 3.0 eV higher has a mean Kane energy of 1 eV.", "Some polarisation reaches 1 per μm at 3.73 eV, and at 3.98 eV all of them do, a spread of 0.25 eV. By axis, it is first reached at 3.73 eV across c and 3.98 eV along c.", "Up to 11 eV, the mean ε₂, smoothed by 0.1 eV, has peaks of 8.0 at 4.7 eV, 4.6 at 6.7 eV, 5.6 at 7.7 eV and 3.7 at 10.1 eV."]}, "run_times": {"this_property": ["Our DFT code, HSE06 single point (12 atoms, 4×4×4 k-mesh): 27 s on 16 vCPUs (Intel Xeon).", "Our DFT code, r²SCAN single point with independent-particle optics (12 atoms, 5×5×5 k-mesh, 100 bands, k·p interpolation between the k-points): 44 s on 4 vCPUs (Intel Xeon).", "Our DFT code, r²SCAN single point with independent-particle optics (12 atoms, 5×5×5 k-mesh, 1 k-point for the optics, 35 empty bands): 26 s on 4 vCPUs (Intel Xeon).", "Together these used 12 vCPU-minutes."]}}